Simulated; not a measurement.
{"material": "amorphous SiO₂/largely crystalline HfO₂ with an oxide layer of 75% Gd and 25% B", "family": "dipole layers between amorphous silica and largely crystalline hafnia", "design": {"dopant": "B", "codopant": "Gd", "share": 75}, "added_cations_1e14_per_cm2": {"B": 1.81, "Gd": 5.44}, "method": "Learned potentials made this structure. NEP89 quenched the two films, and PET-MAD relaxed them, and then, with every mass set to 25 u, melted the middle of the stack at 5000 K, held it at 3200 K for 4.5 ps, cooled it to 1400 K in 9 ps and then to 100 K, and relaxed it. r²SCAN in VASP at 420 eV (PAW, Γ point, dipole correction) then relaxed it for up to 12 steps, towards 0.12 eV/Å. Atoms tagged 0 stayed where the potentials put them, and those tagged 2 moved as one body. A threshold shift is the vacuum step of a blank, which is the same stack with a layer of HfO₂, less this stack's. The learned potential is poor for open 4f shells, so it melted Y in place of Gd, and only the DFT relaxation tells the two apart. There Gd is trivalent, with its 4f electrons held in the core, so their levels are left out of the gap. Our DFT code has no PAW file of Eu, Gd or Yb with 4f in the core, so VASP calculated these cells. The undoped ones are our DFT code's.", "check_against_measurements": "This method missed its check: for six elements, differences between mean shifts were 0.32 V off, where 0.25 was allowed and predicting no change gives 0.44. That supports a large change's direction, and not its size. The other quantities are unchecked. No measured shift was compared for B. Measured with Gd alone, in other stacks: about −0.35 V from a cap of unknown dose, though +0.11 V without the gate's silicon overlayer (Caraveo-Frescas et al., Applied Physics Letters, 2012).", "limits": "There is no silicon channel, gate metal or fixed charge, and the layer was put at the interface by hand. The potentials have no explicit long-range electrostatics. PET-MAD's energies favour large dipoles more than r²SCAN's do, so it probably exaggerates differences between layers. The slab's free faces can set its gap. The melt's height is fixed by an assumed volume for each oxide, which the added thickness mostly repeats.", "note": "This is one small glass. Its step scatters from glass to glass by 0.6 to 1.2 V, depending on the layer, so only the mean of many is a prediction. A state's shares are of its weight inside VASP's PAW spheres, and another division would give other shares.", "zero_of_the_shifts": "The blank only adds HfO₂ to HfO₂, which should shift nothing, yet its vacuum step lies 0.26 ± 0.05 V from that of the stack with no layer, for an unknown cause. So the zero of these shifts is unsure by about that much, and those from the blank were mostly more negative than the measured ones.", "threshold_shift_of_all_cells_V": {"mean": -0.361, "standard_error": 0.087, "cells": 128, "mean_from_the_stack_with_no_layer": -0.096}, "r2SCAN": {"vacuum_step_hafnia_less_silica_eV": -0.621, "slab_gap_eV": 3.868, "highest_filled_state_shares": {"O": 0.88, "Si": 0.0, "Hf": 0.03, "B": 0.0, "Gd": 0.09}, "lowest_empty_state_shares": {"O": 0.14, "Si": 0.0, "Hf": 0.85, "B": 0.0, "Gd": 0.0}, "threshold_shift_V": -0.761, "largest_force_left_eV_per_angstrom": 0.101, "dopants": {"B": {"effective_coordination_number": 2.88, "oxygen_bond_angstrom": 1.38, "share_of_its_oxygens_on_Si": 0.33, "share_of_its_oxygens_on_Hf": 0.5}, "Gd": {"effective_coordination_number": 5.16, "oxygen_bond_angstrom": 2.286, "share_of_its_oxygens_on_Si": 0.44, "share_of_its_oxygens_on_Hf": 0.68}}, "Si_O_Si_bridges": 40, "oxygens_on_one_Si": 16, "O_O_bonds": 0}, "structure_from_the_learned_potentials": {"cell_angstrom": [10.5, 10.5, 29.0], "elements": "O O O O O O O O Si O Si O O O Si O Si O O Si O Si O O Si Si Si O O O Si O O O Si O Si O O O Si O O O O O O O O Si Si Si Si O Si O O O O Si O O Si O Si O Si O O O Si Si Hf O O Hf Hf O O O O Hf O O O O O Hf O Hf O O O O Hf O O Hf O Hf O Hf O O O O O O Hf O O O O Hf Hf Hf O Hf O O Hf O O O Hf O Hf O O O Hf Hf O O Hf O Hf O O O Hf O Hf O O O B O B O O O O Gd Gd Gd Gd O O Gd O Gd O O", "tags": "00101010110110110010100000011110010101010110100010100010111100111010101121212222121221211112112121121212221122221211212211212212212211211112121111111111111111111111", "positions_angstrom": [[5.346, 7.885, 5.451], [6.791, 5.822, 5.852], [9.307, 0.232, 13.356], [0.037, 2.566, 6.667], [8.506, 3.45, 13.951], [3.437, 4.273, 8.086], [9.14, 5.226, 12.097], [1.665, 0.792, 5.698], [5.125, 10.495, 11.984], [6.968, 1.93, 9.948], [1.586, 2.216, 6.461], [7.498, 5.197, 10.028], [1.642, 9.508, 10.728], [2.336, 8.826, 7.197], [8.121, 0.892, 9.407], [1.608, 3.008, 9.929], [7.77, 0.373, 6.299], [4.191, 5.452, 5.827], [6.527, 5.008, 12.505], [1.474, 7.513, 7.674], [4.181, 2.031, 14.991], [8.383, 5.905, 6.121], [7.542, 0.557, 7.895], [5.347, 9.317, 7.647], [9.937, 8.491, 5.911], [5.214, 8.133, 8.762], [2.143, 9.734, 5.836], [0.482, 4.35, 13.764], [6.354, 9.453, 12.1], [3.952, 8.209, 9.798], [10.252, 0.425, 14.635], [5.153, 6.782, 7.846], [8.458, 3.424, 7.986], [2.296, 1.157, 16.323], [2.932, 2.97, 8.901], [4.925, 0.213, 10.354], [5.375, 6.476, 6.249], [8.475, 7.681, 17.907], [8.534, 5.994, 7.746], [3.856, 10.206, 12.862], [9.028, 3.075, 6.488], [5.523, 1.688, 12.12], [9.962, 4.428, 9.578], [8.937, 9.77, 6.0], [8.279, 10.02, 10.374], [9.098, 7.178, 5.374], [3.725, 9.862, 5.395], [1.899, 6.135, 6.894], [9.65, 1.605, 9.666], [8.52, 4.809, 8.856], [7.281, 8.753, 10.951], [2.922, 4.879, 6.655], [5.168, 9.394, 6.018], [10.449, 7.977, 7.365], [0.953, 8.349, 15.155], [0.84, 8.941, 5.132], [6.551, 8.237, 9.622], [10.214, 2.828, 11.782], [10.41, 9.539, 15.521], [10.482, 3.028, 10.166], [6.382, 10.398, 5.586], [2.355, 1.893, 7.847], [2.419, 8.134, 10.424], [4.274, 2.662, 9.778], [3.236, 2.502, 16.282], [8.192, 1.866, 5.791], [5.428, 1.764, 10.433], [2.261, 3.598, 5.863], [1.638, 7.279, 9.254], [8.988, 4.465, 5.636], [9.66, 3.962, 12.954], [7.65, 5.708, 11.621], [3.988, 2.467, 23.443], [6.528, 7.519, 16.396], [2.699, 4.22, 23.813], [8.013, 6.174, 19.776], [1.323, 4.219, 22.343], [0.201, 9.47, 22.047], [7.98, 5.962, 21.853], [7.975, 9.464, 21.852], [4.277, 2.525, 17.572], [3.985, 9.467, 23.444], [7.042, 1.753, 15.353], [5.454, 5.968, 22.046], [5.139, 7.717, 23.864], [7.158, 4.258, 20.145], [2.727, 9.468, 21.861], [5.538, 4.381, 17.85], [7.159, 5.774, 17.933], [0.564, 4.201, 18.451], [9.125, 0.513, 19.145], [7.945, 7.716, 23.805], [6.797, 0.589, 20.292], [1.486, 7.593, 20.155], [1.322, 7.72, 22.345], [9.523, 2.868, 18.484], [2.694, 0.718, 23.815], [2.373, 9.421, 19.684], [9.781, 5.553, 19.217], [3.991, 5.967, 23.441], [2.445, 7.231, 11.8], [6.574, 4.219, 22.338], [4.823, 9.892, 15.588], [10.386, 7.72, 23.868], [5.141, 4.218, 23.866], [2.697, 7.72, 23.817], [2.437, 6.382, 14.055], [1.671, 4.229, 20.248], [9.234, 9.467, 23.436], [2.731, 5.971, 21.86], [0.203, 2.47, 22.047], [5.45, 9.47, 22.048], [4.208, 4.144, 19.669], [9.235, 2.469, 23.437], [5.22, 9.459, 19.697], [3.194, 0.119, 14.717], [5.137, 0.719, 23.868], [3.098, 2.425, 19.77], [7.944, 0.72, 23.801], [10.384, 0.718, 23.865], [1.283, 5.209, 15.301], [9.403, 7.891, 20.104], [7.946, 4.221, 23.814], [6.709, 7.851, 20.212], [6.567, 0.719, 22.336], [7.977, 2.476, 21.853], [8.163, 9.383, 19.605], [0.206, 5.97, 22.052], [10.388, 4.217, 23.867], [1.494, 0.715, 20.157], [1.32, 0.719, 22.343], [9.235, 5.966, 23.439], [1.69, 5.976, 18.2], [1.758, 2.577, 18.292], [6.569, 7.719, 22.335], [0.893, 9.248, 18.256], [3.162, 6.008, 19.682], [4.052, 0.593, 19.956], [4.384, 6.076, 17.965], [2.729, 2.465, 21.861], [0.15, 7.376, 18.496], [5.451, 2.47, 22.048], [7.97, 2.287, 19.664], [1.233, 0.594, 13.842], [6.559, 9.686, 18.237], [9.934, 1.482, 15.835], [7.368, 7.047, 17.278], [2.645, 3.97, 16.008], [1.973, 7.219, 13.085], [0.552, 7.078, 16.082], [6.044, 4.239, 15.966], [2.472, 8.836, 15.495], [3.995, 7.867, 20.161], [5.848, 0.876, 16.788], [6.187, 3.265, 13.971], [4.418, 7.971, 16.555], [0.406, 0.892, 17.811], [7.856, 7.379, 11.588], [6.892, 2.599, 18.047], [0.271, 0.235, 11.824], [0.951, 8.109, 13.502], [8.484, 3.126, 16.244], [3.788, 9.312, 18.184], [10.36, 4.478, 16.546]]}, "structure_after_r2SCAN": {"cell_angstrom": [10.5, 10.5, 29.0], "elements": "O O O O O O O O Si O Si O O O Si O Si O O Si O Si O O Si Si Si O O O Si O O O Si O Si O O O Si O O O O O O O O Si Si Si Si O Si O O O O Si O O Si O Si O Si O O O Si Si Hf O O Hf Hf O O O O Hf O O O O O Hf O Hf O O O O Hf O O Hf O Hf O Hf O O O O O O Hf O O O O Hf Hf Hf O Hf O O Hf O O O Hf O Hf O O O Hf Hf O O Hf O Hf O O O Hf O Hf O O O B O B O O O O Gd Gd Gd Gd O O Gd O Gd O O", "tags": "00101010110110110010100000011110010101010110100010100010111100111010101121212222121221211112112121121212221122221211212211212212212211211112121111111111111111111111", "positions_angstrom": [[5.346, 7.885, 5.451], [6.791, 5.822, 5.852], [9.502, 0.146, 13.232], [0.037, 2.566, 6.667], [8.757, 3.561, 13.86], [3.437, 4.273, 8.086], [9.324, 5.326, 11.999], [1.665, 0.792, 5.698], [5.198, 10.432, 11.815], [7.035, 1.99, 9.908], [1.586, 2.216, 6.461], [7.548, 5.194, 10.05], [1.671, 9.402, 10.681], [2.336, 8.826, 7.197], [8.164, 0.925, 9.375], [1.636, 3.01, 9.92], [7.77, 0.373, 6.299], [4.191, 5.452, 5.827], [6.699, 5.103, 12.527], [1.474, 7.513, 7.674], [4.503, 1.862, 14.822], [8.383, 5.905, 6.121], [7.542, 0.557, 7.895], [5.347, 9.317, 7.647], [9.937, 8.491, 5.911], [5.214, 8.133, 8.762], [2.143, 9.734, 5.836], [0.769, 4.494, 13.579], [6.442, 9.435, 12.012], [3.977, 8.203, 9.783], [10.491, 0.36, 14.477], [5.153, 6.782, 7.846], [8.458, 3.424, 7.986], [2.647, 0.987, 16.116], [2.932, 2.97, 8.901], [5.09, 0.176, 10.174], [5.375, 6.476, 6.249], [8.901, 7.462, 17.609], [8.534, 5.994, 7.746], [3.872, 10.092, 12.576], [9.028, 3.075, 6.488], [5.55, 1.618, 12.007], [10.009, 4.454, 9.494], [8.937, 9.77, 6.0], [8.342, 10.042, 10.292], [9.098, 7.178, 5.374], [3.725, 9.862, 5.395], [1.899, 6.135, 6.894], [9.692, 1.64, 9.62], [8.52, 4.809, 8.856], [7.378, 8.758, 10.865], [2.922, 4.879, 6.655], [5.168, 9.394, 6.018], [10.449, 7.977, 7.365], [1.193, 8.286, 15.046], [0.84, 8.941, 5.132], [6.585, 8.212, 9.581], [10.296, 2.894, 11.725], [10.66, 9.49, 15.396], [10.513, 3.07, 10.115], [6.382, 10.398, 5.586], [2.355, 1.893, 7.847], [2.466, 8.044, 10.405], [4.287, 2.619, 9.732], [3.557, 2.362, 16.126], [8.192, 1.866, 5.791], [5.488, 1.75, 10.337], [2.261, 3.598, 5.863], [1.668, 7.214, 9.235], [8.988, 4.465, 5.636], [9.887, 4.091, 12.869], [7.801, 5.776, 11.61], [4.482, 2.318, 23.094], [6.945, 7.289, 16.084], [3.192, 4.072, 23.464], [8.479, 6.045, 19.436], [1.816, 4.07, 21.995], [0.694, 9.321, 21.698], [8.474, 5.814, 21.504], [8.468, 9.316, 21.503], [4.648, 2.373, 17.377], [4.478, 9.318, 23.095], [7.386, 1.655, 15.067], [5.947, 5.82, 21.697], [5.632, 7.569, 23.516], [7.524, 4.129, 19.789], [3.22, 9.319, 21.512], [5.988, 4.206, 17.754], [7.657, 5.534, 17.599], [0.986, 4.057, 18.22], [9.548, 0.393, 18.916], [8.438, 7.567, 23.456], [7.228, 0.41, 19.963], [1.984, 7.423, 19.813], [1.815, 7.572, 21.996], [9.944, 2.763, 18.304], [3.187, 0.569, 23.466], [2.865, 9.268, 19.337], [10.262, 5.439, 18.976], [4.484, 5.818, 23.092], [2.626, 7.101, 11.729], [7.067, 4.07, 21.99], [5.141, 9.694, 15.17], [10.879, 7.571, 23.52], [5.634, 4.069, 23.517], [3.19, 7.572, 23.468], [2.87, 6.371, 14.028], [2.126, 4.087, 19.931], [9.727, 9.318, 23.087], [3.224, 5.822, 21.511], [0.696, 2.321, 21.698], [5.943, 9.321, 21.7], [4.636, 3.988, 19.414], [9.728, 2.32, 23.088], [5.692, 9.27, 19.337], [3.463, -0.003, 14.503], [5.63, 0.57, 23.519], [3.55, 2.235, 19.43], [8.437, 0.572, 23.452], [10.877, 0.57, 23.516], [1.646, 5.145, 15.185], [9.861, 7.767, 19.769], [8.44, 4.072, 23.465], [7.183, 7.705, 19.877], [7.06, 0.571, 21.987], [8.47, 2.328, 21.504], [8.618, 9.235, 19.289], [0.699, 5.822, 21.703], [10.881, 4.068, 23.518], [1.993, 0.589, 19.811], [1.813, 0.57, 21.994], [9.728, 5.818, 23.09], [2.149, 5.795, 17.84], [2.207, 2.474, 17.952], [7.062, 7.57, 21.986], [1.344, 9.096, 17.987], [3.6, 5.874, 19.372], [4.504, 0.405, 19.559], [4.865, 5.923, 17.739], [3.222, 2.317, 21.513], [0.609, 7.225, 18.193], [5.944, 2.321, 21.699], [8.387, 2.106, 19.376], [1.452, 0.52, 13.664], [7.046, 9.522, 17.901], [10.242, 1.455, 15.639], [7.811, 6.826, 16.95], [2.975, 3.808, 15.717], [2.245, 7.105, 13.041], [0.838, 7.006, 15.976], [6.337, 4.076, 15.829], [2.712, 8.788, 15.314], [4.462, 7.718, 19.84], [6.2, 0.676, 16.461], [6.387, 3.221, 13.841], [4.792, 7.707, 16.121], [0.794, 0.754, 17.564], [8.022, 7.428, 11.501], [7.283, 2.397, 17.788], [0.401, 0.313, 11.647], [1.151, 7.897, 13.442], [8.774, 3.116, 16.071], [4.271, 9.088, 17.818], [10.736, 4.376, 16.344]]}, "run_times": ["melt and quench of 2 cells with the learned potential PET-MAD, 64 runs (164 atoms): 2,567 to 9,556 s each on 4 vCPUs (AMD EPYC, Intel Xeon).", "r²SCAN relaxation in VASP, 128 runs (164 atoms): 756 to 5,720 s each on 16 vCPUs (AMD EPYC, Intel Xeon).", "HSE06 single point in VASP, 4 runs (164 atoms): 1,456 to 2,248 s each on 16 vCPUs (AMD EPYC, Intel Xeon)."]}